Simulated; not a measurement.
{"formula": "Ag2MgSiS4", "space_group": "I-42m", "property": "Seebeck coefficient against doping and temperature", "of": {"carriers": "holes"}, "method": {"name": "Boltzmann equation at a constant relaxation time, on HSE06's bands with spin–orbit coupling, as our own script fitted them to its levels and r²SCAN's", "program": "The DFT code and BoltzTraP2 26.3.1", "known_error": "In our only tests with gaps over 1 eV in r²SCAN, on three oxides and TiCoSb, whose gaps reach 2.2 eV, it fell short of all 14 measured coefficients, typically by a third."}, "notes": ["BoltzTraP2 interpolated the bands from 174 k-points that symmetry leaves distinct, and misses further points near the edges by about 1 meV.", "Each mass is that of one parabolic band with as many holes and the same conductivity or Seebeck coefficient.", "While one sign of carrier conducts, the coefficient depends on how the relaxation time changes with energy, and not on its length. The second set of values has scattering in proportion to the density of states, which in doped crystals missed measurements by more, nearly always falling short, and sometimes had the wrong sign.", "Doping only moves the Fermi level in the static crystal's bands, which is crude at 10²¹ per cm³. Phonon drag and polarons are left out, and whether the crystal can be so doped or so heated isn't calculated.", "The remaining notes are on the crystal's structure and ground state.", "r²SCAN puts Cu's and Ag's filled d levels too high, so such a compound's gap is typically 0.6 to 1.1 eV too narrow, and can close."], "caution": "Some of these results are doubtful; see the notes after them.", "values": {"net_doping_per_cm3": [1e+18, 1e+19, 1e+20, 1e+21], "seebeck_coefficient_microvolt_per_K": {"300 K": [610, 411, 216, 82], "600 K": [709, 511, 316, 147], "900 K": [768, 570, 373, 188]}, "seebeck_coefficient_with_scattering_by_density_of_states_microvolt_per_K": {"300 K": [577, 379, 182, 12], "600 K": [644, 446, 248, 68], "900 K": [699, 501, 304, 121]}, "seebeck_coefficient_by_axis_microvolt_per_K": {"a": {"300 K": [606, 408, 212, 71], "600 K": [698, 500, 305, 136], "900 K": [758, 559, 363, 178]}, "c": {"300 K": [818, 623, 443, 174], "600 K": [851, 652, 450, 223], "900 K": [849, 650, 450, 241]}}, "conductivity_over_relaxation_time_1e18_per_ohm_m_s": {"300 K": [0.021, 0.21, 2.0, 16], "600 K": [0.017, 0.17, 1.7, 14], "900 K": [0.014, 0.14, 1.3, 12]}, "conductivity_over_relaxation_time_by_axis_1e18_per_ohm_m_s": {"a": {"300 K": [0.031, 0.31, 3.0, 22], "600 K": [0.024, 0.24, 2.3, 18], "900 K": [0.018, 0.18, 1.8, 15]}, "c": {"300 K": [0.00093, 0.0094, 0.11, 5.0], "600 K": [0.0036, 0.036, 0.38, 5.5], "900 K": [0.0048, 0.048, 0.48, 5.4]}}, "fermi_level_below_the_valence_band_top_eV": {"300 K": [-0.13, -0.07, 0.0, 0.12], "600 K": [-0.31, -0.19, -0.07, 0.09], "900 K": [-0.52, -0.34, -0.16, 0.04]}, "conductivity_mass_in_electron_masses": {"300 K": [1.3, 1.3, 1.4, 1.7], "600 K": [1.7, 1.7, 1.7, 2.0], "900 K": [2.1, 2.1, 2.1, 2.4]}, "seebeck_mass_in_electron_masses": {"300 K": [2.5, 2.5, 2.4, 2.8], "600 K": [2.7, 2.7, 2.7, 3.0], "900 K": [2.8, 2.8, 2.8, 2.9]}, "highest_power_factor_over_relaxation_time_1e10_W_per_m_K2_s": {"300 K": 11, "600 K": 31, "900 K": 42}, "doping_at_that_power_factor_per_cm3": {"300 K": 1e+21, "600 K": 1e+21, "900 K": 1e+21}, "seebeck_coefficient_at_that_power_factor_microvolt_per_K": {"300 K": 82, "600 K": 147, "900 K": 188}, "with_a_coefficient_of_at_least_100_microvolt_per_K": {"highest_power_factor_over_relaxation_time_1e10_W_per_m_K2_s": {"300 K": 11}, "doping_at_that_power_factor_per_cm3": {"300 K": 2e+20}, "seebeck_coefficient_at_that_power_factor_microvolt_per_K": {"300 K": 151}}, "gap_of_these_bands_eV": 2.63}, "structure": {"cell": {"a": 5.467, "c": 11.603}, "sites": [["Ag", "4d", 0, 0.5, 0.25], ["Mg", "2a", 0, 0, 0], ["Si", "2b", 0, 0, 0.5], ["S", "8i", 0.2238, 0.2238, 0.3916]], "relaxed_in": "r²SCAN", "starting_structure": "a calculated one, made by putting other elements into a structure from the Materials Project or the Crystallography Open Database and relaxing it with the learned potential PET-OMat"}, "ground_state": {"method": "r²SCAN", "program": "dft", "energy_above_hull_meV_per_atom": 29, "magnetic_order": "none"}, "notes_on_the_results": {"notes": ["The bands are r²SCAN's, corrected by a fit to HSE06's own levels at 48 k-points. Near the edges the fit misses a point that is left out of it by about 1 meV, on average.", "The bands have a gap of 2.63 eV, against a gap of 1.98 eV in r²SCAN with spin–orbit coupling.", "Within 0.3 eV of their top, the valence bands have maxima at the zone-boundary point k = (0.5, 0.5, 0) (one valley), at Γ (one valley, 0.08 eV lower), at Γ (one valley, 0.10 eV lower), at a point near k = (0.57, 0, 0.01) (4 valleys, in one spin–orbit branch, 0.17 eV lower) and further off at other points. Here k is in the reciprocal axes of the conventional cell. Valleys with a barrier of under 15 meV between them count as one. Where the coupling parts the spins, a valley that is named for a point may lie beside it.", "The values without an axis are for grains of all orientations side by side. It can conduct under 5% as well along c as it does at best, so the coefficient there is of little use.", "The highest power factor is sought among the dopings of 10¹⁷ to 10²¹ per cm³ that give the coefficient the carriers' own sign, and leave the Fermi level within 0.5 eV of the gap. At 300, 600 and 900 K it is still rising at one of those limits. At 300 K its coefficient is under 100 μV/K in size, so the carriers' own conduction of heat would leave a poor thermoelectric."]}, "run_times": {"this_property": ["r²SCAN+SOC single point with band energies, 3 runs (8 atoms, 75 k-points): from 8 s (bands at 30 k-points) to 18 s (bands at 138 k-points) on 16 vCPUs (AMD EPYC), summing to 36 s.", "r²SCAN+SOC single point with band energies, 3 runs (8 atoms, 75 k-points): from 11 s (bands at 5 k-points) to 17 s (bands at 8 k-points) on 4 vCPUs (Intel Xeon), summing to 42 s.", "Gaussian-process model of a hybrid's correction to the bands, 3 runs: 1 to 2 s each on 4 vCPUs (AMD EPYC), summing to 5 s.", "HSE06+SOC single point with band energies, 2 runs (8 atoms, 32 k-points, light settings): 2.9 min (bands at 18 k-points) and 3.0 min (bands at 22 k-points) on 16 vCPUs (AMD EPYC).", "BoltzTraP2, band interpolation and Boltzmann transport (8 atoms, 10 bands, 174 irreducible k-points): 6 s on 4 vCPUs (AMD EPYC).", "BoltzTraP2, band interpolation and search for valleys (8 atoms, 10 bands, 174 irreducible k-points): 3 s on 4 vCPUs (AMD EPYC).", "Together these used 1.8 vCPU-hours."]}}